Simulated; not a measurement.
{"formula": "TlIn2Ga3I6", "space_group": "C2/m", "property": "relaxed structure and formation energy", "method": {"name": "r²SCAN+rVV10", "program": "our DFT code"}, "notes": ["A learned potential took the relaxation's first steps, and DFT finished it. No distortion of lower symmetry was looked for, except any that an order of spins or orbitals brings, so the crystal may be unstable against one.", "The values with spin–orbit coupling rest on a further run, with no atom moved. All the others leave it out. In our tests on six compounds, our DFT code and VASP differed by 0.01 eV per atom on average in the coupling's effect on the formation energy.", "The hull is built from a list of measured and predicted phases of these elements, in the same method. Most of those were relaxed by a learned potential and then loosely by DFT, which in a few left the potential's cell as it was.", "Without spin–orbit coupling, which lowers free atoms of Tl, Pb, Bi and Po, the cohesive energy is too high.", "A label such as Ga1 counts that element's sites, in the structure's order.", "The formation energy is relative to hcp Tl, fcc In, α-Ga and solid I₂.", "Our list of phases has no other structure of this formula, so none was compared.", "Without spin–orbit coupling, the gap in r²SCAN+rVV10 of a halide of Tl or Pb is typically about 10% too narrow."], "values": {"formation_energy_eV_per_atom": -0.403, "energy_above_hull_meV_per_atom": 109, "cohesive_energy_eV_per_atom": 2.52, "band_gap_eV": 1.37, "gap_is_direct": false, "least_direct_gap_eV": 1.41, "density_g_per_cm3": 5.17, "volume_Å3_per_atom": 37.56, "magnetic_order": "none", "formation_energy_with_spin_orbit_eV_per_atom": -0.378, "band_gap_with_spin_orbit_eV": 1.28, "least_direct_gap_with_spin_orbit_eV": 1.32, "dimensions_of_bonding": 3, "is_polar": false, "nearest_neighbours_Å": {"Ga–I": 3.26, "In–I": 3.42, "Tl–I": 3.45}, "neighbours": {"Tl": "6 I at 3.45 Å [TlI₆ octahedron, angles 86 to 94°]", "In": "6 I (1 at 3.42 and 5 at 3.43 Å) [InI₆ octahedron, angles 86 to 94°]", "Ga1 and Ga2": "6 I at 3.26 to 3.28 Å [GaI₆ octahedron]", "I1": "3 Ga at 3.27 Å and 3 In (1 at 3.42 and 2 at 3.43 Å)", "I2": "3 Ga (1 at 3.26 and 2 at 3.28 Å), 2 In at 3.43 Å and 1 Tl at 3.45 Å", "I3": "3 Ga at 3.26 Å, 1 In at 3.43 Å and 2 Tl at 3.45 Å"}, "lowest_mixture_of_other_formulas": [{"formula": "TlGaI3", "space_group": "P2_1/c", "share_of_atoms": 0.417, "formation_energy_eV_per_atom": -0.645, "structure_is_from": "Alexandria"}, {"formula": "InI", "space_group": "Cmcm", "share_of_atoms": 0.25, "formation_energy_eV_per_atom": -0.522, "structure_is_from": "the Materials Project"}, {"formula": "InGaI3", "space_group": "P2_1/c", "share_of_atoms": 0.208, "formation_energy_eV_per_atom": -0.542, "structure_is_from": "OQMD"}, {"formula": "Ga", "share_of_atoms": 0.125}], "energy_above_that_mixture_meV_per_atom": 109}, "structure": {"cell": {"a": 20.743, "b": 4.707, "c": 9.534, "beta": 104.41}, "sites": [["Tl", "2a", 0, 0, 0], ["In", "4i", 0.3331, 0, 0.6674], ["Ga", "2c", 0, 0, 0.5], ["Ga", "4i", 0.3339, 0, 0.1677], ["I", "4i", 0.1629, 0, 0.5924], ["I", "4i", 0.1714, 0, 0.0738], ["I", "4i", 0.4964, 0, 0.2622]], "relaxed_in": "r²SCAN+rVV10", "before_relaxation": {"source": "a calculated one from the Alexandria database", "space_group": "C2/m", "cell": {"a": 21.117, "b": 4.815, "c": 9.699, "beta": 103.87}, "sites": [["Tl", "2a", 0, 0, 0], ["In", "4i", 0.3328, 0, 0.6673], ["Ga", "2c", 0, 0, 0.5], ["Ga", "4i", 0.3342, 0, 0.1678], ["I", "4i", 0.1629, 0, 0.5917], ["I", "4i", 0.1714, 0, 0.0742], ["I", "4i", 0.4967, 0, 0.2619]]}}, "notes_on_the_results": {"notes": ["Through its 6 I, Tl shares edges with 2 Tl, 4 In and 6 Ga, and corners with 6 Ga. Through its 6 I, In shares edges with 2 Tl, 4 In and 6 Ga, and corners with 6 Ga. Through its 6 I, Ga1 shares edges with 2 Tl, 4 In and 6 Ga, and corners with 4 Tl and 2 In. Through its 6 I, Ga2 shares edges with 2 Tl, 4 In and 6 Ga, and corners with 1 Tl and 5 In.", "No moments survive from a start with parallel spins.", "The band gap is indirect, from Γ to the zone-boundary point k = (1, 0, 0). The least direct gap lies at the zone-boundary point k = (1, 0, 0). Here k is in the reciprocal axes of the conventional cell."], "on_the_method": {"known_error": "On compounds with a large volume per atom in our tests, it missed measured formation enthalpies by 0.06 eV per atom and volumes by 1.7% on average. Its competing phases and elements may have used any of our builds. Put on one zero, their energies agreed within 0.13 meV per atom in nine of ten, but about one magnetic run in fifty ended in another state."}}, "run_times": {"relaxation_and_ground_state": ["The learned potential PET-MAD, first guess at the structure, which DFT may not use (12 atoms): 15 s on 4 vCPUs (Intel Xeon).", "Our DFT code, r²SCAN+rVV10 single point, 2 runs (12 atoms): 6 s (15 k-points) and 10 s (24 k-points, spin-polarised) on 4 vCPUs (AMD EPYC).", "Our DFT code, r²SCAN+rVV10 relaxation, 2 runs (12 atoms): 10 s (24 k-points, 6 steps) and 23 s (96 k-points, 3 steps) on 16 vCPUs (Intel Xeon).", "Our DFT code, r²SCAN+rVV10 single point with band energies, 2 runs (12 atoms, 24 k-points): 9 s (bands at 34 k-points) and 23 s (bands at 74 k-points) on 16 vCPUs (Intel Xeon).", "Our DFT code, r²SCAN+rVV10+SOC single point with band energies (12 atoms, 15 k-points, bands at 8 k-points): 19 s on 16 vCPUs (Intel Xeon).", "Together these used 24 vCPU-minutes."]}}